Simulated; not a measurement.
{"material": "amorphous Ti₀.₆Ca₀.₄O₁.₆ on 4H-SiC", "family": "amorphous insulators on GaN and silicon carbide", "design": {"channel": "4H-SiC", "host": "Ti", "guest": "Ca", "share": 0.4, "nitrogen": 0}, "what": "one periodic stack of amorphous Ti₀.₆Ca₀.₄O₁.₆ and 4H-SiC(0001), with two interfaces", "formula": "Ca15Ti23C120H24O73Si120", "method": "Quenched from the melt with the learned potential PET-MAD, and partly relaxed in r²SCAN with the channel's inner planes held. The barriers use this stack's line-up, HSE06 edges for the channel, and dielectric-dependent PBE0 edges for the vibrating glass. The channel is two mirrored halves, whose backs are capped with hydrogen and face each other across a gap.", "check_against_measurements": {"summary": "Barriers for holes were compared with 18 photoemission values from three groups, mostly of simple oxides on GaN. A change of insulator within one group's values was 0.63 eV off, against 1.03 eV for predicting no change, but among the metal oxides alone it was hardly better than predicting no change. Barriers for electrons failed the same check (1.6 eV off, no better than no change), and oxynitrides, the interface's own dipole and the other properties are unchecked.", "properties": {"barrier for holes": {"bar": "missed, with an error in a change of 0.63 eV, where 0.5 was allowed and predicting no change gives 1.03", "least_change_taken_as_resolved": "0.65 eV"}}, "failed": {"barrier for electrons": "an error in a change of 1.63 eV, against a bar of 0.50 and 1.60 for predicting no change"}}, "known_limit": "Against 12 measured cases on GaN and SiC, ten of this method's conduction edges were within about 0.8 eV, as often high as low. MgO's was about 3 eV too low, and that of an oxide of Al and Ti 1.5 eV too high. So a change in the barrier for electrons between insulators was no better than predicting none.", "caveats": ["By our own rule, a cell is partly crystallised if its cations' strongest Bragg peak is over half a perfect crystal's. Glassy ones have 0.15 to 0.4 of it, and some lie between.", "The hybrid's gaps of these glasses can miss those of real films by about 2 eV either way. Silica's is 9.9 eV against a measured 8.9 (Afanas'ev and Stesmans, 2000), and MgO's barriers on GaN are 2.3 eV for holes and 0.1 for electrons, against a measured 1.2 and 2.8 (Supardan and colleagues, 2019)."], "quench_ps": 14.1, "partly_crystallised": false, "strongest_bragg_peak_of_the_cations": 0.253, "barriers_ev": {"electrons": 0.102, "holes": 2.249}, "r2scan_gap_at_one_k_point_ev": 1.649, "largest_force_left_ev_angstrom": 0.124, "structure_from_learned_potential": {"lattice_angstrom": [[9.228, 5.328, 0.0], [-9.228, 5.328, 0.0], [0.0, 0.0, 45.33]], "sites_fractional": [["Si", 0.996, 0.4983, 0.6065], ["Si", 0.1727, 0.8388, 0.6033], ["Si", 0.0015, 0.0038, 0.603], ["Si", 0.1724, 0.3407, 0.6052], ["Si", 0.3381, 0.6692, 0.6044], ["Si", 0.3388, 0.1721, 0.6039], ["Si", 0.5025, 0.5035, 0.6042], ["Si", 0.6694, 0.8395, 0.6064], ["Si", 0.5025, 0.007, 0.6037], ["Si", 0.6686, 0.337, 0.6044], ["Si", 0.839, 0.671, 0.6042], ["Si", 0.8348, 0.1681, 0.6052], ["C", 0.167, 0.667, 0.5923], ["C", 0.3356, 0.0044, 0.5896], ["C", 0.1701, 0.1715, 0.5913], ["C", 0.3373, 0.5036, 0.5899], ["C", 0.5025, 0.8381, 0.5911], ["C", 0.5031, 0.3377, 0.5901], ["C", 0.6705, 0.6712, 0.5917], ["C", 0.8349, 0.0023, 0.5904], ["C", 0.67, 0.1713, 0.5904], ["C", 0.835, 0.5031, 0.5906], ["C", 0.0044, 0.837, 0.5901], ["C", 0.0028, 0.3363, 0.5915], ["Si", 0.1663, 0.6661, 0.5496], ["Si", 0.3336, 0.0007, 0.5485], ["Si", 0.1672, 0.1678, 0.5492], ["Si", 0.3339, 0.5004, 0.5488], ["Si", 0.5007, 0.8341, 0.5494], ["Si", 0.5006, 0.3341, 0.5488], ["Si", 0.6672, 0.6675, 0.5495], ["Si", 0.8331, 0.0002, 0.5491], ["Si", 0.6674, 0.1675, 0.5491], ["Si", 0.8336, 0.5003, 0.5491], ["Si", 0.0005, 0.8337, 0.5487], ["Si", 0.0004, 0.334, 0.5496], ["C", 0.1667, 0.5, 0.5352], ["C", 0.3333, 0.8333, 0.5352], ["C", 0.1667, 1.0, 0.5352], ["C", 0.3333, 0.3333, 0.5352], ["C", 0.5, 0.6667, 0.5352], ["C", 0.5, 0.1667, 0.5352], ["C", 0.6667, 0.5, 0.5352], ["C", 0.8333, 0.8333, 0.5352], ["C", 0.6667, 1.0, 0.5352], ["C", 0.8333, 0.3333, 0.5352], ["C", 0.0, 0.6667, 0.5352], ["C", 0.0, 0.1667, 0.5352], ["Si", 0.1667, 0.5, 0.4935], ["Si", 0.3333, 0.8333, 0.4935], ["Si", 0.1667, 1.0, 0.4935], ["Si", 0.3333, 0.3333, 0.4935], ["Si", 0.5, 0.6667, 0.4935], ["Si", 0.5, 0.1667, 0.4935], ["Si", 0.6667, 0.5, 0.4935], ["Si", 0.8333, 0.8333, 0.4935], ["Si", 0.6667, 1.0, 0.4935], ["Si", 0.8333, 0.3333, 0.4935], ["Si", 0.0, 0.6667, 0.4935], ["Si", 0.0, 0.1667, 0.4935], ["C", 0.1667, 0.6667, 0.4795], ["C", 0.3333, 0.0, 0.4795], ["C", 0.1667, 0.1667, 0.4795], ["C", 0.3333, 0.5, 0.4795], ["C", 0.5, 0.8333, 0.4795], ["C", 0.5, 0.3333, 0.4795], ["C", 0.6667, 0.6667, 0.4795], ["C", 0.8333, 0.0, 0.4795], ["C", 0.6667, 0.1667, 0.4795], ["C", 0.8333, 0.5, 0.4795], ["C", 0.0, 0.8333, 0.4795], ["C", 0.0, 0.3333, 0.4795], ["Si", 0.1667, 0.6667, 0.4379], ["Si", 0.3333, 0.0, 0.4379], ["Si", 0.1667, 0.1667, 0.4379], ["Si", 0.3333, 0.5, 0.4379], ["Si", 0.5, 0.8333, 0.4379], ["Si", 0.5, 0.3333, 0.4379], ["Si", 0.6667, 0.6667, 0.4379], ["Si", 0.8333, 0.0, 0.4379], ["Si", 0.6667, 0.1667, 0.4379], ["Si", 0.8333, 0.5, 0.4379], ["Si", 0.0, 0.8333, 0.4379], ["Si", 0.0, 0.3333, 0.4379], ["C", 1.0, 0.5, 0.4241], ["C", 0.1667, 0.8333, 0.4241], ["C", 0.0, 0.0, 0.4241], ["C", 0.1667, 0.3333, 0.4241], ["C", 0.3333, 0.6667, 0.4241], ["C", 0.3333, 0.1667, 0.4241], ["C", 0.5, 0.5, 0.4241], ["C", 0.6667, 0.8333, 0.4241], ["C", 0.5, 1.0, 0.4241], ["C", 0.6667, 0.3333, 0.4241], ["C", 0.8333, 0.6667, 0.4241], ["C", 0.8333, 0.1667, 0.4241], ["Si", 1.0, 0.5, 0.3824], ["Si", 0.1667, 0.8333, 0.3824], ["Si", 0.0, 0.0, 0.3824], ["Si", 0.1667, 0.3333, 0.3824], ["Si", 0.3333, 0.6667, 0.3824], ["Si", 0.3333, 0.1667, 0.3824], ["Si", 0.5, 0.5, 0.3824], ["Si", 0.6667, 0.8333, 0.3824], ["Si", 0.5, 1.0, 0.3824], ["Si", 0.6667, 0.3333, 0.3824], ["Si", 0.8333, 0.6667, 0.3824], ["Si", 0.8333, 0.1667, 0.3824], ["C", 0.1667, 0.6667, 0.3685], ["C", 0.3333, 0.0, 0.3685], ["C", 0.1667, 0.1667, 0.3685], ["C", 0.3333, 0.5, 0.3685], ["C", 0.5, 0.8333, 0.3685], ["C", 0.5, 0.3333, 0.3685], ["C", 0.6667, 0.6667, 0.3685], ["C", 0.8333, 0.0, 0.3685], ["C", 0.6667, 0.1667, 0.3685], ["C", 0.8333, 0.5, 0.3685], ["C", 0.0, 0.8333, 0.3685], ["C", 0.0, 0.3333, 0.3685], ["H", 0.1667, 0.6667, 0.3449], ["H", 0.3333, 0.0, 0.3449], ["H", 0.1667, 0.1667, 0.3449], ["H", 0.3333, 0.5, 0.3449], ["H", 0.5, 0.8333, 0.3449], ["H", 0.5, 0.3333, 0.3449], ["H", 0.6667, 0.6667, 0.3449], ["H", 0.8333, 0.0, 0.3449], ["H", 0.6667, 0.1667, 0.3449], ["H", 0.8333, 0.5, 0.3449], ["H", 0.0, 0.8333, 0.3449], ["H", 0.0, 0.3333, 0.3449], ["Si", 0.998, 0.5008, 0.9997], ["Si", 0.165, 0.8329, 0.9992], ["Si", 0.0016, 0.006, 0.0017], ["Si", 0.1692, 0.3317, 0.9993], ["Si", 0.3321, 0.665, 0.9995], ["Si", 0.3278, 0.1652, 0.9995], ["Si", 0.5005, 0.5047, 0.9983], ["Si", 0.664, 0.833, 0.9991], ["Si", 0.5003, 0.0024, 0.9998], ["Si", 0.6664, 0.3354, 0.9996], ["Si", 0.8368, 0.6702, 0.9998], ["Si", 0.8354, 0.1681, 0.9998], ["C", 0.1657, 0.6666, 0.0131], ["C", 0.3323, 0.9994, 0.013], ["C", 0.1673, 0.1687, 0.0154], ["C", 0.3336, 0.5005, 0.0136], ["C", 0.4982, 0.834, 0.0131], ["C", 0.4983, 0.3348, 0.012], ["C", 0.6684, 0.6685, 0.0132], ["C", 0.8305, 0.9999, 0.0137], ["C", 0.6676, 0.1685, 0.0136], ["C", 0.8329, 0.5014, 0.0136], ["C", 0.0018, 0.8365, 0.0139], ["C", 0.0017, 0.3353, 0.0128], ["Si", 0.1666, 0.6666, 0.0553], ["Si", 0.3329, 0.9997, 0.0552], ["Si", 0.1672, 0.1674, 0.0561], ["Si", 0.3335, 0.4999, 0.0552], ["Si", 0.4997, 0.8334, 0.0552], ["Si", 0.4995, 0.3339, 0.0548], ["Si", 0.6669, 0.6669, 0.0551], ["Si", 0.8323, 0.9998, 0.0555], ["Si", 0.6668, 0.1669, 0.0554], ["Si", 0.8331, 0.5001, 0.0554], ["Si", 0.0005, 0.8339, 0.0556], ["Si", 0.0005, 0.3338, 0.0551], ["C", 0.1667, 0.5, 0.0693], ["C", 0.3333, 0.8333, 0.0693], ["C", 0.1667, 1.0, 0.0693], ["C", 0.3333, 0.3333, 0.0693], ["C", 0.5, 0.6667, 0.0693], ["C", 0.5, 0.1667, 0.0693], ["C", 0.6667, 0.5, 0.0693], ["C", 0.8333, 0.8333, 0.0693], ["C", 0.6667, 1.0, 0.0693], ["C", 0.8333, 0.3333, 0.0693], ["C", 0.0, 0.6667, 0.0693], ["C", 0.0, 0.1667, 0.0693], ["Si", 0.1667, 0.5, 0.1111], ["Si", 0.3333, 0.8333, 0.1111], ["Si", 0.1667, 1.0, 0.1111], ["Si", 0.3333, 0.3333, 0.1111], ["Si", 0.5, 0.6667, 0.1111], ["Si", 0.5, 0.1667, 0.1111], ["Si", 0.6667, 0.5, 0.1111], ["Si", 0.8333, 0.8333, 0.1111], ["Si", 0.6667, 1.0, 0.1111], ["Si", 0.8333, 0.3333, 0.1111], ["Si", 0.0, 0.6667, 0.1111], ["Si", 0.0, 0.1667, 0.1111], ["C", 0.1667, 0.6667, 0.125], ["C", 0.3333, 0.0, 0.125], ["C", 0.1667, 0.1667, 0.125], ["C", 0.3333, 0.5, 0.125], ["C", 0.5, 0.8333, 0.125], ["C", 0.5, 0.3333, 0.125], ["C", 0.6667, 0.6667, 0.125], ["C", 0.8333, 0.0, 0.125], ["C", 0.6667, 0.1667, 0.125], ["C", 0.8333, 0.5, 0.125], ["C", 0.0, 0.8333, 0.125], ["C", 0.0, 0.3333, 0.125], ["Si", 0.1667, 0.6667, 0.1666], ["Si", 0.3333, 0.0, 0.1666], ["Si", 0.1667, 0.1667, 0.1666], ["Si", 0.3333, 0.5, 0.1666], ["Si", 0.5, 0.8333, 0.1666], ["Si", 0.5, 0.3333, 0.1666], ["Si", 0.6667, 0.6667, 0.1666], ["Si", 0.8333, 0.0, 0.1666], ["Si", 0.6667, 0.1667, 0.1666], ["Si", 0.8333, 0.5, 0.1666], ["Si", 0.0, 0.8333, 0.1666], ["Si", 0.0, 0.3333, 0.1666], ["C", 1.0, 0.5, 0.1804], ["C", 0.1667, 0.8333, 0.1804], ["C", 0.0, 0.0, 0.1804], ["C", 0.1667, 0.3333, 0.1804], ["C", 0.3333, 0.6667, 0.1804], ["C", 0.3333, 0.1667, 0.1804], ["C", 0.5, 0.5, 0.1804], ["C", 0.6667, 0.8333, 0.1804], ["C", 0.5, 1.0, 0.1804], ["C", 0.6667, 0.3333, 0.1804], ["C", 0.8333, 0.6667, 0.1804], ["C", 0.8333, 0.1667, 0.1804], ["Si", 1.0, 0.5, 0.2222], ["Si", 0.1667, 0.8333, 0.2222], ["Si", 0.0, 0.0, 0.2222], ["Si", 0.1667, 0.3333, 0.2222], ["Si", 0.3333, 0.6667, 0.2222], ["Si", 0.3333, 0.1667, 0.2222], ["Si", 0.5, 0.5, 0.2222], ["Si", 0.6667, 0.8333, 0.2222], ["Si", 0.5, 1.0, 0.2222], ["Si", 0.6667, 0.3333, 0.2222], ["Si", 0.8333, 0.6667, 0.2222], ["Si", 0.8333, 0.1667, 0.2222], ["C", 0.1667, 0.6667, 0.2361], ["C", 0.3333, 0.0, 0.2361], ["C", 0.1667, 0.1667, 0.2361], ["C", 0.3333, 0.5, 0.2361], ["C", 0.5, 0.8333, 0.2361], ["C", 0.5, 0.3333, 0.2361], ["C", 0.6667, 0.6667, 0.2361], ["C", 0.8333, 0.0, 0.2361], ["C", 0.6667, 0.1667, 0.2361], ["C", 0.8333, 0.5, 0.2361], ["C", 0.0, 0.8333, 0.2361], ["C", 0.0, 0.3333, 0.2361], ["H", 0.1667, 0.6667, 0.2597], ["H", 0.3333, 0.0, 0.2597], ["H", 0.1667, 0.1667, 0.2597], ["H", 0.3333, 0.5, 0.2597], ["H", 0.5, 0.8333, 0.2597], ["H", 0.5, 0.3333, 0.2597], ["H", 0.6667, 0.6667, 0.2597], ["H", 0.8333, 0.0, 0.2597], ["H", 0.6667, 0.1667, 0.2597], ["H", 0.8333, 0.5, 0.2597], ["H", 0.0, 0.8333, 0.2597], ["H", 0.0, 0.3333, 0.2597], ["O", 0.4507, 0.1816, 0.6937], ["Ti", 0.7156, 0.6223, 0.8876], ["O", 0.3362, 0.6582, 0.9631], ["O", 0.4728, 0.647, 0.6945], ["Ti", 0.1035, 0.5685, 0.7198], ["Ti", 0.0306, 0.236, 0.8706], ["O", 0.9577, 0.6011, 0.7018], ["O", 0.1554, 0.8183, 0.9624], ["Ti", 0.3249, 0.5222, 0.6677], ["O", 0.6487, 0.7149, 0.9096], ["O", 0.5745, 0.4395, 0.8774], ["O", 0.9023, 0.0611, 0.7034], ["Ti", 0.3497, 0.0104, 0.6672], ["O", 0.497, 0.4987, 0.6408], ["Ca", 0.1133, 0.5327, 0.8378], ["O", 0.2154, 0.7399, 0.7388], ["O", 0.3101, 0.928, 0.8833], ["Ca", 0.7564, 0.3221, 0.8669], ["Ca", 0.1172, 0.4341, 0.9295], ["O", 0.1679, 0.9962, 0.6868], ["O", 0.6664, 0.4718, 0.6862], ["O", 0.3616, 0.3662, 0.688], ["O", 0.0116, 0.8648, 0.8227], ["Ca", 0.6799, 0.6867, 0.6727], ["O", 0.8615, 0.1689, 0.7736], ["O", 0.708, 0.3249, 0.7695], ["Ti", 0.3768, 0.3767, 0.8892], ["O", 0.4709, 0.8144, 0.9127], ["O", 0.9297, 0.6264, 0.7611], ["O", 0.515, 0.7529, 0.7578], ["O", 0.3314, 0.2229, 0.9103], ["Ti", 0.3595, 0.2512, 0.7274], ["O", 0.212, 0.5715, 0.7945], ["Ti", 0.678, 0.1763, 0.9463], ["O", 0.229, 0.292, 0.862], ["O", 0.1869, 0.357, 0.6411], ["Ti", 0.8249, 0.7929, 0.8199], ["O", 0.7827, 0.9288, 0.8045], ["O", 0.4541, 0.4192, 0.7469], ["O", 0.8741, 0.6438, 0.9068], ["Ti", 0.4841, 0.667, 0.9391], ["O", 0.1814, 0.8573, 0.6403], ["Ca", 0.1965, 0.0296, 0.8593], ["O", 0.8809, 0.4865, 0.8239], ["Ti", 0.7944, 0.2481, 0.7456], ["O", 0.0576, 0.2084, 0.9102], ["Ti", 0.307, 0.7635, 0.8909], ["Ti", 0.4946, 0.3394, 0.6675], ["Ca", 0.5077, 0.1322, 0.7994], ["O", 0.3016, 0.1473, 0.9641], ["O", 0.9946, 0.5114, 0.9624], ["O", 0.3588, 0.1795, 0.6398], ["Ti", 0.8777, 0.7047, 0.7301], ["O", 0.7006, 0.6776, 0.7314], ["O", 0.8605, 0.68, 0.9638], ["Ca", 0.1247, 0.3471, 0.7727], ["O", 0.8292, 0.1598, 0.6405], ["O", 0.4946, 0.0205, 0.6393], ["Ti", 0.8096, 0.5082, 0.7904], ["O", 0.3128, 0.0947, 0.8187], ["O", 0.131, 0.6507, 0.9125], ["O", 0.5033, 0.5304, 0.9625], ["O", 0.9666, 0.4814, 0.6423], ["O", 0.1698, 0.3174, 0.9637], ["Ca", 0.1769, 0.9441, 0.785], ["Ca", 0.6578, 0.0158, 0.6738], ["O", 0.9943, 0.3801, 0.8774], ["Ti", 0.8235, 0.4484, 0.6724], ["O", 0.6692, 0.845, 0.6419], ["O", 0.5093, 0.02, 0.963], ["O", 0.6711, 0.1803, 0.9081], ["O", 0.379, 0.8944, 0.7824], ["O", 0.1684, 0.5094, 0.6876], ["Ca", 0.7508, 0.9285, 0.754], ["O", 0.3971, 0.9059, 0.6875], ["Ca", 0.6235, 0.87, 0.8728], ["O", 0.6649, 0.3474, 0.6405], ["Ca", 0.8547, 0.8559, 0.936], ["O", 0.6956, 0.1519, 0.8289], ["O", 0.6716, 0.3298, 0.9631], ["Ti", 0.1508, 0.1426, 0.9371], ["O", 0.9074, 0.8175, 0.6928], ["Ti", 0.8412, 0.1245, 0.8181], ["O", 0.3375, 0.7004, 0.8574], ["O", 0.3606, 0.123, 0.7524], ["Ca", 0.9984, 0.2722, 0.6743], ["Ca", 0.3338, 0.0089, 0.9301], ["O", 0.0231, 0.279, 0.8234], ["O", 0.0933, 0.9761, 0.9174], ["Ti", 0.3241, 0.7116, 0.7703], ["Ti", 0.0087, 0.6644, 0.9396], ["O", 0.7299, 0.6198, 0.7995], ["O", 0.7441, 0.7458, 0.8568], ["O", 0.0019, 0.994, 0.6396], ["O", 0.8646, 0.0665, 0.8589], ["O", 0.0035, 0.024, 0.9662], ["O", 0.3571, 0.5129, 0.9107], ["O", 0.9895, 0.3985, 0.7393], ["O", 0.8332, 0.1725, 0.9632], ["O", 0.3438, 0.6556, 0.6401], ["Ti", 0.4706, 0.5942, 0.734], ["Ti", 0.0208, 0.8595, 0.6598], ["O", 0.6658, 0.0735, 0.7303], ["O", 0.1642, 0.1956, 0.7324], ["O", 0.8619, 0.6864, 0.6406], ["O", 0.9747, 0.8978, 0.7467], ["Ti", 0.0364, 0.0207, 0.714], ["Ca", 0.4254, 0.9753, 0.7332], ["O", 0.652, 0.8232, 0.9628], ["O", 0.2806, 0.5391, 0.7409], ["O", 0.8077, 0.3022, 0.6927]]}, "structure_after_r2scan": {"lattice_angstrom": [[9.228, 5.328, 0.0], [-9.228, 5.328, 0.0], [0.0, 0.0, 45.33]], "sites_fractional": [["Si", 0.994, 0.4951, 0.6067], ["Si", 0.1708, 0.8357, 0.6031], ["Si", 0.9999, 0.0016, 0.6033], ["Si", 0.1705, 0.3366, 0.6051], ["Si", 0.3359, 0.6658, 0.6047], ["Si", 0.337, 0.1689, 0.6041], ["Si", 0.5003, 0.4998, 0.6044], ["Si", 0.6676, 0.8361, 0.6065], ["Si", 0.5006, 0.0036, 0.6038], ["Si", 0.6667, 0.3334, 0.6044], ["Si", 0.837, 0.6683, 0.6039], ["Si", 0.8328, 0.1645, 0.6053], ["C", 0.1654, 0.6642, 0.5926], ["C", 0.3342, 0.0017, 0.5898], ["C", 0.1686, 0.1684, 0.5914], ["C", 0.3355, 0.5008, 0.5902], ["C", 0.5006, 0.835, 0.5914], ["C", 0.5014, 0.3349, 0.5904], ["C", 0.6682, 0.668, 0.592], ["C", 0.8333, 0.9994, 0.5906], ["C", 0.6684, 0.1683, 0.5906], ["C", 0.8333, 0.5003, 0.5908], ["C", 0.0028, 0.835, 0.5902], ["C", 0.001, 0.3334, 0.5918], ["Si", 0.166, 0.6655, 0.5496], ["Si", 0.3334, 0.0004, 0.5486], ["Si", 0.167, 0.1671, 0.5492], ["Si", 0.3337, 0.5, 0.5489], ["Si", 0.5004, 0.8336, 0.5495], ["Si", 0.5003, 0.3337, 0.5489], ["Si", 0.6667, 0.6669, 0.5496], ["Si", 0.8329, 0.9997, 0.5492], ["Si", 0.6672, 0.167, 0.5491], ["Si", 0.8332, 0.4997, 0.5492], ["Si", 0.0004, 0.8336, 0.5487], ["Si", 0.0001, 0.3334, 0.5497], ["C", 0.1667, 0.5, 0.5352], ["C", 0.3333, 0.8333, 0.5352], ["C", 0.1667, 1.0, 0.5352], ["C", 0.3333, 0.3333, 0.5352], ["C", 0.5, 0.6667, 0.5352], ["C", 0.5, 0.1667, 0.5352], ["C", 0.6667, 0.5, 0.5352], ["C", 0.8333, 0.8333, 0.5352], ["C", 0.6667, 1.0, 0.5352], ["C", 0.8333, 0.3333, 0.5352], ["C", 0.0, 0.6667, 0.5352], ["C", 0.0, 0.1667, 0.5352], ["Si", 0.1667, 0.5, 0.4935], ["Si", 0.3333, 0.8333, 0.4935], ["Si", 0.1667, 1.0, 0.4935], ["Si", 0.3333, 0.3333, 0.4935], ["Si", 0.5, 0.6667, 0.4935], ["Si", 0.5, 0.1667, 0.4935], ["Si", 0.6667, 0.5, 0.4935], ["Si", 0.8333, 0.8333, 0.4935], ["Si", 0.6667, 1.0, 0.4935], ["Si", 0.8333, 0.3333, 0.4935], ["Si", 0.0, 0.6667, 0.4935], ["Si", 0.0, 0.1667, 0.4935], ["C", 0.1667, 0.6667, 0.4795], ["C", 0.3333, 0.0, 0.4795], ["C", 0.1667, 0.1667, 0.4795], ["C", 0.3333, 0.5, 0.4795], ["C", 0.5, 0.8333, 0.4795], ["C", 0.5, 0.3333, 0.4795], ["C", 0.6667, 0.6667, 0.4795], ["C", 0.8333, 0.0, 0.4795], ["C", 0.6667, 0.1667, 0.4795], ["C", 0.8333, 0.5, 0.4795], ["C", 0.0, 0.8333, 0.4795], ["C", 0.0, 0.3333, 0.4795], ["Si", 0.1667, 0.6667, 0.4379], ["Si", 0.3333, 0.0, 0.4379], ["Si", 0.1667, 0.1667, 0.4379], ["Si", 0.3333, 0.5, 0.4379], ["Si", 0.5, 0.8333, 0.4379], ["Si", 0.5, 0.3333, 0.4379], ["Si", 0.6667, 0.6667, 0.4379], ["Si", 0.8333, 0.0, 0.4379], ["Si", 0.6667, 0.1667, 0.4379], ["Si", 0.8333, 0.5, 0.4379], ["Si", 0.0, 0.8333, 0.4379], ["Si", 0.0, 0.3333, 0.4379], ["C", 1.0, 0.5, 0.4241], ["C", 0.1667, 0.8333, 0.4241], ["C", 0.0, 0.0, 0.4241], ["C", 0.1667, 0.3333, 0.4241], ["C", 0.3333, 0.6667, 0.4241], ["C", 0.3333, 0.1667, 0.4241], ["C", 0.5, 0.5, 0.4241], ["C", 0.6667, 0.8333, 0.4241], ["C", 0.5, 1.0, 0.4241], ["C", 0.6667, 0.3333, 0.4241], ["C", 0.8333, 0.6667, 0.4241], ["C", 0.8333, 0.1667, 0.4241], ["Si", 1.0, 0.5, 0.3824], ["Si", 0.1667, 0.8333, 0.3824], ["Si", 0.0, 0.0, 0.3824], ["Si", 0.1667, 0.3333, 0.3824], ["Si", 0.3333, 0.6667, 0.3824], ["Si", 0.3333, 0.1667, 0.3824], ["Si", 0.5, 0.5, 0.3824], ["Si", 0.6667, 0.8333, 0.3824], ["Si", 0.5, 1.0, 0.3824], ["Si", 0.6667, 0.3333, 0.3824], ["Si", 0.8333, 0.6667, 0.3824], ["Si", 0.8333, 0.1667, 0.3824], ["C", 0.1667, 0.6667, 0.3685], ["C", 0.3333, 0.0, 0.3685], ["C", 0.1667, 0.1667, 0.3685], ["C", 0.3333, 0.5, 0.3685], ["C", 0.5, 0.8333, 0.3685], ["C", 0.5, 0.3333, 0.3685], ["C", 0.6667, 0.6667, 0.3685], ["C", 0.8333, 0.0, 0.3685], ["C", 0.6667, 0.1667, 0.3685], ["C", 0.8333, 0.5, 0.3685], ["C", 0.0, 0.8333, 0.3685], ["C", 0.0, 0.3333, 0.3685], ["H", 0.1667, 0.6667, 0.3449], ["H", 0.3333, 0.0, 0.3449], ["H", 0.1667, 0.1667, 0.3449], ["H", 0.3333, 0.5, 0.3449], ["H", 0.5, 0.8333, 0.3449], ["H", 0.5, 0.3333, 0.3449], ["H", 0.6667, 0.6667, 0.3449], ["H", 0.8333, 0.0, 0.3449], ["H", 0.6667, 0.1667, 0.3449], ["H", 0.8333, 0.5, 0.3449], ["H", 0.0, 0.8333, 0.3449], ["H", 0.0, 0.3333, 0.3449], ["Si", 0.9971, 0.4988, 0.0002], ["Si", 0.1646, 0.8304, 0.9999], ["Si", 0.9991, 0.002, 0.0019], ["Si", 0.1672, 0.3285, 0.9993], ["Si", 0.331, 0.6624, 0.9999], ["Si", 0.3257, 0.1613, 0.0], ["Si", 0.4987, 0.5011, 0.9989], ["Si", 0.6619, 0.8295, 0.999], ["Si", 0.4989, 0.9999, 0.0003], ["Si", 0.6648, 0.3333, 1.0], ["Si", 0.8358, 0.6678, 0.0001], ["Si", 0.834, 0.1663, 1.0], ["C", 0.165, 0.6642, 0.0134], ["C", 0.3315, 0.9971, 0.0135], ["C", 0.1652, 0.1656, 0.0154], ["C", 0.3319, 0.4976, 0.0137], ["C", 0.4972, 0.8318, 0.0132], ["C", 0.4965, 0.3317, 0.0123], ["C", 0.6673, 0.6659, 0.0132], ["C", 0.8286, 0.9975, 0.0136], ["C", 0.6664, 0.1665, 0.0139], ["C", 0.8316, 0.4992, 0.0138], ["C", 0.0008, 0.8342, 0.0141], ["C", 0.0005, 0.3332, 0.0129], ["Si", 0.1665, 0.6661, 0.0554], ["Si", 0.3326, 0.9991, 0.0554], ["Si", 0.1668, 0.1669, 0.0561], ["Si", 0.333, 0.4992, 0.0552], ["Si", 0.4995, 0.833, 0.0552], ["Si", 0.4991, 0.3332, 0.0548], ["Si", 0.6668, 0.6665, 0.0551], ["Si", 0.8318, 0.9992, 0.0554], ["Si", 0.6667, 0.1666, 0.0555], ["Si", 0.8328, 0.4997, 0.0555], ["Si", 0.0004, 0.8335, 0.0556], ["Si", 0.0003, 0.3335, 0.0551], ["C", 0.1667, 0.5, 0.0693], ["C", 0.3333, 0.8333, 0.0693], ["C", 0.1667, 1.0, 0.0693], ["C", 0.3333, 0.3333, 0.0693], ["C", 0.5, 0.6667, 0.0693], ["C", 0.5, 0.1667, 0.0693], ["C", 0.6667, 0.5, 0.0693], ["C", 0.8333, 0.8333, 0.0693], ["C", 0.6667, 1.0, 0.0693], ["C", 0.8333, 0.3333, 0.0693], ["C", 0.0, 0.6667, 0.0693], ["C", 0.0, 0.1667, 0.0693], ["Si", 0.1667, 0.5, 0.1111], ["Si", 0.3333, 0.8333, 0.1111], ["Si", 0.1667, 1.0, 0.1111], ["Si", 0.3333, 0.3333, 0.1111], ["Si", 0.5, 0.6667, 0.1111], ["Si", 0.5, 0.1667, 0.1111], ["Si", 0.6667, 0.5, 0.1111], ["Si", 0.8333, 0.8333, 0.1111], ["Si", 0.6667, 1.0, 0.1111], ["Si", 0.8333, 0.3333, 0.1111], ["Si", 0.0, 0.6667, 0.1111], ["Si", 0.0, 0.1667, 0.1111], ["C", 0.1667, 0.6667, 0.125], ["C", 0.3333, 0.0, 0.125], ["C", 0.1667, 0.1667, 0.125], ["C", 0.3333, 0.5, 0.125], ["C", 0.5, 0.8333, 0.125], ["C", 0.5, 0.3333, 0.125], ["C", 0.6667, 0.6667, 0.125], ["C", 0.8333, 0.0, 0.125], ["C", 0.6667, 0.1667, 0.125], ["C", 0.8333, 0.5, 0.125], ["C", 0.0, 0.8333, 0.125], ["C", 0.0, 0.3333, 0.125], ["Si", 0.1667, 0.6667, 0.1666], ["Si", 0.3333, 0.0, 0.1666], ["Si", 0.1667, 0.1667, 0.1666], ["Si", 0.3333, 0.5, 0.1666], ["Si", 0.5, 0.8333, 0.1666], ["Si", 0.5, 0.3333, 0.1666], ["Si", 0.6667, 0.6667, 0.1666], ["Si", 0.8333, 0.0, 0.1666], ["Si", 0.6667, 0.1667, 0.1666], ["Si", 0.8333, 0.5, 0.1666], ["Si", 0.0, 0.8333, 0.1666], ["Si", 0.0, 0.3333, 0.1666], ["C", 1.0, 0.5, 0.1804], ["C", 0.1667, 0.8333, 0.1804], ["C", 0.0, 0.0, 0.1804], ["C", 0.1667, 0.3333, 0.1804], ["C", 0.3333, 0.6667, 0.1804], ["C", 0.3333, 0.1667, 0.1804], ["C", 0.5, 0.5, 0.1804], ["C", 0.6667, 0.8333, 0.1804], ["C", 0.5, 1.0, 0.1804], ["C", 0.6667, 0.3333, 0.1804], ["C", 0.8333, 0.6667, 0.1804], ["C", 0.8333, 0.1667, 0.1804], ["Si", 1.0, 0.5, 0.2222], ["Si", 0.1667, 0.8333, 0.2222], ["Si", 0.0, 0.0, 0.2222], ["Si", 0.1667, 0.3333, 0.2222], ["Si", 0.3333, 0.6667, 0.2222], ["Si", 0.3333, 0.1667, 0.2222], ["Si", 0.5, 0.5, 0.2222], ["Si", 0.6667, 0.8333, 0.2222], ["Si", 0.5, 1.0, 0.2222], ["Si", 0.6667, 0.3333, 0.2222], ["Si", 0.8333, 0.6667, 0.2222], ["Si", 0.8333, 0.1667, 0.2222], ["C", 0.1667, 0.6667, 0.2361], ["C", 0.3333, 0.0, 0.2361], ["C", 0.1667, 0.1667, 0.2361], ["C", 0.3333, 0.5, 0.2361], ["C", 0.5, 0.8333, 0.2361], ["C", 0.5, 0.3333, 0.2361], ["C", 0.6667, 0.6667, 0.2361], ["C", 0.8333, 0.0, 0.2361], ["C", 0.6667, 0.1667, 0.2361], ["C", 0.8333, 0.5, 0.2361], ["C", 0.0, 0.8333, 0.2361], ["C", 0.0, 0.3333, 0.2361], ["H", 0.1667, 0.6667, 0.2597], ["H", 0.3333, 0.0, 0.2597], ["H", 0.1667, 0.1667, 0.2597], ["H", 0.3333, 0.5, 0.2597], ["H", 0.5, 0.8333, 0.2597], ["H", 0.5, 0.3333, 0.2597], ["H", 0.6667, 0.6667, 0.2597], ["H", 0.8333, 0.0, 0.2597], ["H", 0.6667, 0.1667, 0.2597], ["H", 0.8333, 0.5, 0.2597], ["H", 0.0, 0.8333, 0.2597], ["H", 0.0, 0.3333, 0.2597], ["O", 0.4507, 0.1707, 0.6933], ["Ti", 0.7071, 0.601, 0.8888], ["O", 0.3358, 0.6546, 0.9635], ["O", 0.4693, 0.6357, 0.6947], ["Ti", 0.0939, 0.5366, 0.72], ["Ti", 0.0169, 0.2084, 0.8711], ["O", 0.9508, 0.5738, 0.7031], ["O", 0.1572, 0.8136, 0.9631], ["Ti", 0.3242, 0.5134, 0.6668], ["O", 0.641, 0.6981, 0.9098], ["O", 0.5629, 0.4189, 0.8791], ["O", 0.8981, 0.0397, 0.7054], ["Ti", 0.3452, 0.0002, 0.6669], ["O", 0.4926, 0.4922, 0.6414], ["Ca", 0.1055, 0.5027, 0.8378], ["O", 0.2077, 0.7042, 0.7401], ["O", 0.3019, 0.9139, 0.8835], ["Ca", 0.7454, 0.2925, 0.8656], ["Ca", 0.0995, 0.4137, 0.9292], ["O", 0.1649, 0.9848, 0.6873], ["O", 0.6676, 0.4618, 0.6862], ["O", 0.3658, 0.3609, 0.6903], ["O", 0.9968, 0.8254, 0.8229], ["Ca", 0.6785, 0.6788, 0.6721], ["O", 0.8513, 0.1346, 0.774], ["O", 0.7013, 0.2923, 0.7695], ["Ti", 0.366, 0.3598, 0.8898], ["O", 0.4628, 0.799, 0.9118], ["O", 0.9228, 0.603, 0.762], ["O", 0.5073, 0.7115, 0.7582], ["O", 0.3254, 0.2102, 0.9117], ["Ti", 0.3573, 0.2216, 0.7276], ["O", 0.2103, 0.5326, 0.7955], ["Ti", 0.6733, 0.1736, 0.9468], ["O", 0.2166, 0.2676, 0.8628], ["O", 0.1862, 0.3475, 0.6412], ["Ti", 0.8106, 0.7553, 0.8195], ["O", 0.7701, 0.8941, 0.8051], ["O", 0.4552, 0.388, 0.7475], ["O", 0.8695, 0.6343, 0.9076], ["Ti", 0.4778, 0.6544, 0.9395], ["O", 0.177, 0.8515, 0.6403], ["Ca", 0.1833, 0.0037, 0.8578], ["O", 0.8741, 0.4567, 0.823], ["Ti", 0.7872, 0.2152, 0.7456], ["O", 0.0452, 0.1865, 0.9108], ["Ti", 0.2974, 0.7481, 0.8908], ["Ti", 0.4926, 0.3312, 0.6677], ["Ca", 0.4928, 0.0957, 0.7982], ["O", 0.2975, 0.1374, 0.9647], ["O", 0.9943, 0.509, 0.9631], ["O", 0.3555, 0.1741, 0.6403], ["Ti", 0.8715, 0.6779, 0.7294], ["O", 0.6958, 0.6533, 0.7311], ["O", 0.8606, 0.6774, 0.9641], ["Ca", 0.1158, 0.3103, 0.7726], ["O", 0.8264, 0.1536, 0.6407], ["O", 0.4915, 0.0142, 0.6396], ["Ti", 0.8001, 0.4765, 0.7897], ["O", 0.2962, 0.0544, 0.8174], ["O", 0.1244, 0.6368, 0.9129], ["O", 0.4993, 0.5219, 0.9629], ["O", 0.9639, 0.4761, 0.6426], ["O", 0.1658, 0.3102, 0.9638], ["Ca", 0.1623, 0.8959, 0.7846], ["Ca", 0.6516, 0.0061, 0.6731], ["O", 0.9813, 0.3539, 0.8776], ["Ti", 0.8187, 0.4279, 0.6723], ["O", 0.6667, 0.8387, 0.6422], ["O", 0.5068, 0.0164, 0.9636], ["O", 0.6584, 0.1743, 0.9087], ["O", 0.3717, 0.8547, 0.7831], ["O", 0.1624, 0.4845, 0.688], ["Ca", 0.7405, 0.8942, 0.7536], ["O", 0.3863, 0.8907, 0.6871], ["Ca", 0.6035, 0.8327, 0.8704], ["O", 0.661, 0.3382, 0.6407], ["Ca", 0.8482, 0.8484, 0.9353], ["O", 0.6827, 0.1187, 0.8287], ["O", 0.6687, 0.3273, 0.9636], ["Ti", 0.1459, 0.1294, 0.938], ["O", 0.908, 0.7975, 0.6932], ["Ti", 0.8286, 0.0905, 0.8183], ["O", 0.3266, 0.6783, 0.8579], ["O", 0.3532, 0.0869, 0.7519], ["Ca", 0.998, 0.2466, 0.6738], ["Ca", 0.3346, 0.0028, 0.9299], ["O", 0.0098, 0.2448, 0.8242], ["O", 0.0896, 0.9603, 0.919], ["Ti", 0.3192, 0.6718, 0.7706], ["Ti", 0.0092, 0.6626, 0.9404], ["O", 0.7129, 0.5794, 0.8003], ["O", 0.7314, 0.7155, 0.8565], ["O", 0.0006, 0.9934, 0.6402], ["O", 0.85, 0.0373, 0.8601], ["O", 0.9971, 0.0145, 0.9664], ["O", 0.3458, 0.4948, 0.9115], ["O", 0.9819, 0.3666, 0.7399], ["O", 0.8309, 0.1723, 0.9633], ["O", 0.3397, 0.6494, 0.6407], ["Ti", 0.4605, 0.5563, 0.7324], ["Ti", 0.0172, 0.8538, 0.659], ["O", 0.6555, 0.0408, 0.7305], ["O", 0.1627, 0.1702, 0.7337], ["O", 0.8589, 0.6837, 0.6404], ["O", 0.9698, 0.8697, 0.7474], ["Ti", 0.0319, 0.9973, 0.7153], ["Ca", 0.4149, 0.9343, 0.7336], ["O", 0.6478, 0.8156, 0.9627], ["O", 0.2727, 0.5017, 0.741], ["O", 0.803, 0.2803, 0.6926]]}, "definitions": "The barrier for holes is the channel's valence edge less the insulator's, and that for electrons is the insulator's conduction edge less the channel's. By our own rule, the glass's valence edge passes over one filled level for every 20 anions, which in oxides usually puts it 0.2 to 0.7 eV under the highest, and with nitrogen can put it further. Its conduction edge passes over up to as many empty levels that are spread over fewer than ten atoms.", "run_times": ["r²SCAN and HSE06 on the channel's crystal (8 atoms): 8 s on 16 vCPUs (Intel Xeon).", "melt, quench and vibrations of the glass with PET-MAD, 6 runs (104 atoms): 1,650 to 1,858 s each on 4 vCPUs (AMD EPYC).", "r²SCAN relaxation of the glass in the DFT code, 6 runs (104 atoms): 216 to 1,390 s each on 16 vCPUs (AMD EPYC, Intel Xeon).", "levels of the glass in the DFT code, once with HSE06 and twice with dielectric-dependent PBE0, 6 runs (104 atoms): 281 to 527 s each on 16 vCPUs (AMD EPYC, Intel Xeon).", "melt and quench of the insulator on the channel with PET-MAD, 10 runs (279 atoms): 1,044 to 2,653 s each on 16 vCPUs (AMD EPYC, Intel Xeon).", "r²SCAN relaxation of the stack in the DFT code, 10 runs (375 atoms): 287 to 959 s each on 16 vCPUs (Intel Xeon)."]}